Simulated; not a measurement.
{"formula": "Mn3Ge", "space_group": "P6_3/mmc", "property": "barrier to an atom's migration", "of": {"atom": "Mn", "mechanism": "vacancy", "path": "the easiest that leads in all three directions"}, "method": {"name": "r²SCAN in a supercell, on paths from nudged elastic bands in the learned potential PET-OMat", "program": "The DFT code, with UPET 0.3.1 and ASE 3.30 for the paths", "known_error": "For vacancies in eight pure metals in our tests, plain r²SCAN missed measured barriers by 0.12 eV on average."}, "notes": ["The barrier is the least energy, above the lowest form of one isolated vacancy, at which the hops that were found join into one network in three directions. The energy to make the vacancy, its binding to other defects, and zero-point motion are left out.", "The supercell has 48 atoms and repeats every 8.8 Å, with the crystal's lattice held. The vacancy is neutral, since the crystal is a metal.", "The potential's own figures and the size corrections come from structures that the learned potential PET-OMat relaxed and DFT didn't. The potential was trained on PBE.", "Each energy has its own size correction, for the strain between the defect and its periodic copies, which the potential finds in a cell of 288 atoms.", "The search follows a limited number of forms and hops, and can miss a lower path.", "Fixed settings of the search for hops, unless a run says otherwise: BFGS relaxes the defect's forms to 0.015 eV/Å or for 150 steps, whichever comes first. Each hop is first relaxed halfway along, in up to 5 of the roomiest ways past the atoms in between. Only hops that may bear on a barrier, and a few more, get a band, by one of those ways. Another way gets one only if its middle lies below that band's top, so a lower way can be missed. A band starts with 5 to 9 images between its ends, and has springs of 1 eV/Å² and the improved tangent. FIRE moves it to 0.3 eV/Å or for 25 steps, and then, with its top image climbing and looser limits for the others, to 0.04 eV/Å or for 80 steps. A band that passes a resting place is split there. A top image that hasn't settled is then moved on its own, by BFGS. A hop is given up if its ends relax to other places, if over 0.12 eV/Å is left on its top image, or if an atom jumps over 2.2 Å between images. In a larger cell BFGS relaxes each form and saddle to 0.01 eV/Å or for 110 steps, with a saddle kept from moving along its band. Any band still running 120 minutes into the search is stopped, and so is any relaxation at 180 minutes.", "Fixed settings of DFT's correction of a hop: it takes up to 10 quasi-Newton steps, which start from the potential's force constants and move no atom over 0.2 Å. They end once the next is predicted to change the energy by under 0.02 eV, or 0.06 after the last that is allowed, and that change is added. A saddle whose first forces reach 0.15 eV/Å (rms) is also tested by a step off it, if any step is left.", "The remaining notes are on the crystal's structure and ground state.", "A real form can lie above another if it is made at high pressure or temperature. DFT can also misrank two forms, as r²SCAN puts rutile above anatase, and hcp Co above bcc.", "r²SCAN can give a metal moments that are too large, or that the real one lacks, and can choose the wrong order.", "r²SCAN's large moments on Mn made several metals' volumes over 5% too large in our tests."], "caution": "Some of these results are doubtful; see the notes after them.", "values": {"barrier_in_all_three_directions_eV": 1.1, "hops_calculated_in_DFT": [{"between": "two Mn sites", "length_Å": 2.68, "direction": "along a", "saddle_above_the_lowest_form_eV": 1.1}], "neighbours_of_the_moving_atom": {"at_the_limiting_saddle": "3 Ge at 2.36 to 2.48 Å and 5 Mn at 2.58 to 2.90 Å", "nearest_other_atom_there": "Mn at 3.28 Å", "nearest_Ge_there_had_they_not_moved": "2.11 to 2.41 Å", "nearest_Ge_when_it_is_on_its_lattice_site": "4 at 2.68 Å"}, "size_correction_in_the_barrier_eV": -0.05, "by_the_learned_potential_alone": {"barrier_in_all_three_directions_eV": 0.88, "energies_along_the_limiting_hop_without_size_correction_eV": [0.0, 0.22, 0.7, 0.92, 0.72, 0.24, 0.01], "limiting_hop_bows_by_Å": 0.2}}, "structure": {"cell": {"a": 5.35, "c": 4.41}, "sites": [["Mn", "6h", 0.8339, 0.6678, 0.25], ["Ge", "2c", "1/3", "2/3", 0.25]], "relaxed_in": "r²SCAN", "starting_structure": "a calculated one from the Materials Project"}, "ground_state": {"method": "r²SCAN", "program": "dft", "energy_above_hull_meV_per_atom": 36, "magnetic_order": "ferrimagnetic"}, "notes_on_the_results": {"notes": ["The path also needs 1 other kind of hop, with a lower saddle, which this calculation left to the potential. Only hops between Mn's own sites were tried, though in an alloy a path through another element's may be lower.", "The supercell's net moment is 29.7 μB with the vacancy at rest, and 38.3 at the saddle, where the moving Mn has 3.5. Each was started from one pattern of spins, and other states of the spins or orbitals, which weren't searched, could shift the barrier. Hops that differ only in the spins of their two sites count as one, so another of them may be lower.", "On the potential's vacancy and saddle, r²SCAN found forces of 0.34 eV/Å (rms). Relaxing them in r²SCAN moved atoms by up to 0.23 Å. That took 3 steps for the vacancy and 3 steps for the saddle.", "Of 5 candidate hops, the potential has a finished band for 3. With no correction for the cell's size, it has the limiting hop's top at 0.92 eV. The lowest hops that this calculation left to the potential are one of 2.67 Å along a, with its top at 0.45 eV; one of 2.69 Å, at 0.56 eV. Those with no finished band include one of 3.79 Å, whose roughly relaxed middle lies at 2.20 eV.", "The easiest path, which crosses the crystal along c, takes 0.71 eV, by a calculation that rests partly on structures which only the potential relaxed.", "For such a defect a potential can be much farther from DFT than for a simple ion in a salt. To the potential this lattice is stretched, with a mean tension of 13.2 GPa, which can shift its own values. PET-OMat takes no spins as input, and learned mostly from parallel ones.", "In the supercell the potential has 0.56 eV for the saddle that limits its own easiest path, and on the same structures, with no atom moved, a second potential, MACE-MPA-0, has 0.54 eV.", "The remaining notes are on the crystal's structure and ground state.", "Another structure of this formula, one from our own calculations in space group I4/mmm, lies 29 meV per atom below the crystal.", "A non-collinear magnetic order, of which none was calculated, is likely to be lower.", "In its magnetic order, a distortion strains the crystal by up to 0.6% and shifts atoms by up to 0.06 Å, which is averaged out in the structure that is given."]}, "run_times": {"this_property": ["The learned potential PET-OMat, relaxations and nudged elastic bands for a vacancy's hops, then single points of the smaller cell in MACE-MPA-0 (47 atoms, at least 3 paths, minima and saddles relaxed again with 287 atoms): 56 s on 16 vCPUs (AMD EPYC).", "The learned potential PET-OMat, finite-difference Hessian to precondition DFT's steps, 2 runs (47 atoms): 18 s each on 4 vCPUs (Intel Xeon).", "r²SCAN single point, 9 runs (47 atoms, 5×5×5 k-mesh, spin-polarised): 3.1 to 6.5 min each on 16 vCPUs (AMD EPYC), summing to 38 min.", "Together these used 10 vCPU-hours."]}}